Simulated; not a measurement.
{"formula": "VO(SO4)", "space_group": "P4/n", "property": "magnetic ground state among collinear orders", "method": {"name": "r²SCAN+U+rVV10 (U = 1 eV on V)", "program": "dft", "known_error": "On oxides and halides with a U in our tests, it told rightly whether a magnet has a net moment or is an antiferromagnet in 158 of 184, missed measured ordered moments by 0.3 μB on average, and gave an order to 10 of 11 that really have none."}, "notes": ["The moments are spins alone, and a site's is that within a sphere whose radius is about 0.4 of its atom's shortest bond.", "A label such as O1 counts that element's sites, in the structure's order.", "A real form can lie above another if it is made at high pressure or temperature. DFT can also misrank two forms, as r²SCAN puts rutile above anatase, and hcp Co above bcc.", "A U can give moments to a compound with one d electron that really has none, as it does the metal SrVO₃, and VO₂, whose ions really pair."], "caution": "Some of these results are doubtful; see the notes after them.", "values": {"magnetic_order": "ferromagnetic", "kind_of_order_is_decided_in_this_method": false, "net_moment_μB_per_formula_unit": 1.0, "magnetisation_T": 0.15, "site_moments_μB": {"V": 0.73, "O1": -0.14}, "list_of_orders": [{"order": "parallel spins", "energy_meV_per_magnetic_atom": 0}, {"order": "spins opposed in all of the V–V pairs at 3.96 Å, none at 4.52 Å and none at 6.23 Å", "energy_meV_per_magnetic_atom": 0.3}, {"order": "spins opposed in none of the V–V pairs at 3.96 Å, half at 4.52 Å and half at 6.23 Å", "energy_meV_per_magnetic_atom": 1.0}, {"order": "spins opposed in none of the V–V pairs at 3.96 Å, half at 4.52 Å and all at 6.23 Å", "energy_meV_per_magnetic_atom": 1.2}]}, "structure": {"origin_choice": 2, "cell": {"a": 6.233, "c": 3.955}, "sites": [["V", "2c", 0.25, 0.25, 0.1258], ["S", "2a", 0.25, 0.75, 0], ["O", "2c", 0.25, 0.25, 0.7216], ["O", "8g", 0.0626, 0.7042, 0.7832]], "relaxed_in": "r²SCAN+U+rVV10 (U = 1 eV on V)", "starting_structure": "a measured one from the Crystallography Open Database"}, "ground_state": {"method": "r²SCAN+U+rVV10", "program": "dft", "energy_above_hull_meV_per_atom": 11}, "notes_on_the_results": {"notes": ["By their coarse meshes of k-points, the list's energies can be several meV off.", "The crystal lies 11 meV per atom above another structure of this formula, a measured one (COD 1557985) in space group Pnma.", "The magnetic order is undecided, since the lowest states are too close to rank with confidence. One of them has opposed spins and no net moment, and the values are for another.", "This is the lowest state found from ten collinear starts. The list's distances and energies, per V, are from rougher runs with fewer k-points, on the structure relaxed from parallel spins. With the full k-points, and relaxed only where that promised a gain, the best other state lies 0.3 meV per V higher. The gap depends on the order: in r²SCAN+U+rVV10 and on the same k-points, another state, with opposed spins and no net moment, has a gap that is 0.32 eV wider. In the rougher runs, an opposed order at +1.5 meV per V has a gap in r²SCAN+U+rVV10 that is 0.37 eV wider than parallel spins'. The list leaves out further states, from +1.2 up.", "The electrons with a U may settle in several states, and this is the lowest that a search found in this cell."]}}